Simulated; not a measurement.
{"formula": "HfZrS4", "space_group": "C2/m", "property": "lattice thermal conductivity", "of": {"temperature_K": 300}, "method": {"name": "the phonons' Boltzmann equation with three-phonon, four-phonon and isotope scattering, and wave-like tunnelling between branches, on forces from r²SCAN+rVV10", "program": "The DFT code, phono3py 4.13 and FourPhonon 1.3, with our own scripts for the force constants", "known_error": "In our test of r²SCAN+rVV10 near 300 K on 14 crystals of layers or chains, and none of molecules, it was typically a factor of 1.4 from the measured value, and mostly too high."}, "notes": ["Hf and Zr are ordered here on sites with like surroundings, over which a real sample may mix them at random. The conductivity is the ordered model's. Scattering by disorder is left out, so the disordered alloy's may be several times lower, above all where it mixes unlike masses.", "The conductivity is a mean over directions, for the perfect lattice as it is at 0 K, whether or not that survives to this temperature.", "The force constants were fitted to the forces in 244 randomly displaced supercells, with Born charges found by perturbation theory with r²SCAN.", "Across weak bonds the value is the least sure: in three layered crystals, other random supercells moved it by 11 to 24%, and the ratio of the best direction to the worst by up to 37%.", "The strongest bonds set the cubic forces' share, which says little of a loosely held atom.", "The carriers' medians are weighted by the heat that each mode carries, and that of the free path needn't be the product of the other two. These medians follow whichever modes still carry the heat, so more scattering can raise them.", "The carriers' speed along a direction is only its part that way, and the figures that name no direction are of the mean.", "Branches are counted from the lowest at each wavevector.", "The phonons' mesh has 2,090 wavevectors, and a listed mode's share of the heat is that of all its equivalent wavevectors together. The modes nearest Γ also stand for the longer waves that the mesh misses, so their shares, and those of the lowest frequencies, depend on the mesh.", "Tunnelling between branches is in the conductivity, and is left out of the shares of the heat and of the medians.", "An element's sites are numbered in the order in which the structure lists them.", "Wavevectors q are in the reciprocal axes of the conventional cell.", "The values leave out spin–orbit coupling.", "The remaining notes are on the crystal's structure and ground state.", "The gap in r²SCAN+rVV10 is typically 20 to 30% too narrow, by our tests."], "caution": "Some of these results are doubtful; see the notes after them.", "values": {"conductivity_W_per_m_K": 8.3, "conductivity_by_axis_W_per_m_K": {"a": 1.7, "b": 13, "c": 11}, "principal_conductivities_W_per_m_K": [1.4, 11, 13], "isotopically_pure_conductivity_W_per_m_K": 8.3, "conductivity_in_100_nm_grains_W_per_m_K": 4.4, "conductivity_by_axis_within_one_100_nm_grain_W_per_m_K": {"a": 1.1, "b": 7.0, "c": 5.2}, "frequency_below_which_heat_is_carried_in_100_nm_grains_cm-1": {"50%": 71, "90%": 151}, "percent_of_heat_by_the_lowest_three_branches_in_100_nm_grains": 54, "lattice_thermal_diffusivity_mm2_per_s": 5.1, "isochoric_heat_capacity_MJ_per_m3_K": 1.62, "heat_carriers": {"median_free_path_nm": 75, "median_speed_km_per_s": 3.2, "median_lifetime_ps": 25, "percent_of_heat_capacity_that_carries_half_the_heat": 0.95}, "heat_carriers_along_the_best_direction": {"median_speed_km_per_s": 3.0, "median_lifetime_ps": 19, "percent_of_heat_capacity_that_carries_half_the_heat": 0.7}, "heat_carriers_along_the_worst_direction": {"median_speed_km_per_s": 1.5, "median_lifetime_ps": 36, "percent_of_heat_capacity_that_carries_half_the_heat": 0.26}, "frequency_below_which_heat_is_carried_cm-1": {"50%": 38, "90%": 123}, "percent_of_heat_by_frequency_cm-1": {"0 to 20": 12, "20 to 40": 42, "40 to 60": 13, "60 to 80": 9, "80 to 100": 7, "100 to 120": 6, "120 to 140": 5, "140 to 160": 2, "over 160": 5}, "percent_of_heat_by_branch": {"1": 16, "2": 24, "3": 31, "4": 16, "5": 9, "6": 2, "7 to 18": 4}, "modes_that_carry_the_most_heat": [{"branch": 3, "at": "q = (1/5, 1/19, 0)", "equivalent_wavevectors": 4, "frequency_cm-1": 27, "speed_km_per_s": 5.2, "lifetime_ps": 120, "percent_of_heat": 3.9}, {"branch": 3, "at": "q = (0, 1/19, 0)", "equivalent_wavevectors": 2, "frequency_cm-1": 26, "speed_km_per_s": 5.4, "lifetime_ps": 160, "percent_of_heat": 3.0}, {"branch": 3, "at": "q = (0, 0, 1/11)", "equivalent_wavevectors": 2, "frequency_cm-1": 26, "speed_km_per_s": 5.4, "lifetime_ps": 150, "percent_of_heat": 2.8}, {"branch": 3, "at": "q = (1/5, 0, −1/11)", "equivalent_wavevectors": 2, "frequency_cm-1": 27, "speed_km_per_s": 5.3, "lifetime_ps": 140, "percent_of_heat": 2.6}, {"branch": 2, "at": "q = (1/5, 1/19, 0)", "equivalent_wavevectors": 4, "frequency_cm-1": 17, "speed_km_per_s": 3.2, "lifetime_ps": 160, "percent_of_heat": 1.9}, {"branch": 2, "at": "q = (0, 1/19, 0)", "equivalent_wavevectors": 2, "frequency_cm-1": 16, "speed_km_per_s": 3.3, "lifetime_ps": 260, "percent_of_heat": 1.9}, {"branch": 2, "at": "q = (0, 0, 1/11)", "equivalent_wavevectors": 2, "frequency_cm-1": 16, "speed_km_per_s": 3.3, "lifetime_ps": 250, "percent_of_heat": 1.7}, {"branch": 3, "at": "q = (1/5, 0, 1/11)", "equivalent_wavevectors": 2, "frequency_cm-1": 27, "speed_km_per_s": 5.2, "lifetime_ps": 110, "percent_of_heat": 1.6}], "heat_capacity_weighted_anharmonic_linewidth_percent_of_frequency": 4.0, "cubic_forces_at_classical_thermal_displacements_percent_of_harmonic": 16, "four_phonon_percent_of_heat_carrying_phonons_scattering": 9, "tunnelling_percent_of_conductivity": 2}, "structure": {"cell": {"a": 12.184, "b": 3.655, "c": 6.333, "beta": 99.98}, "sites": [["Hf", "2a", 0, 0, 0], ["Zr", "2d", 0, 0.5, 0.5], ["S", "4i", 0.1201, 0, 0.3706], ["S", "4i", 0.3804, 0, 0.1241]], "relaxed_in": "r²SCAN+rVV10", "starting_structure": "a calculated one from the Alexandria database"}, "ground_state": {"method": "r²SCAN+rVV10", "program": "dft", "energy_above_hull_meV_per_atom": 8, "magnetic_order": "none"}, "notes_on_the_results": {"notes": ["The direction of the lowest principal value lies along the normal to b and c.", "The conductivity would be 13% higher without four-phonon scattering, and 5% lower in the relaxation-time approximation.", "Our own correction for the longest sound waves, which phono3py's mesh samples poorly, gives 10% of the conductivity.", "The grains' walls are taken to scatter every phonon. The conductivity in grains includes 0.15 W/(m K) of tunnelling, which was calculated again with the walls' scattering added to the modes' widths. The values by axis within one grain include tunnelling.", "By the fitted force constants, the lowest optical mode at Γ is 60 cm⁻¹, moving the atoms mostly along a, with 49% of its kinetic energy on Zr, 38% on Hf and 13% on S; and the lowest mode of the waves that double the cell, at the zone-boundary point q = (1, 0, 0), is 16 cm⁻¹, moving the atoms mostly along b, with 47% of its kinetic energy on Hf, 30% on S (15% on S2 and 15% on S1) and 23% on Zr. Under 40 cm⁻¹ the fit can be off by tens of cm⁻¹, and can hide a weak instability. A mode can be low because its atoms are heavy, so these shares needn't show which atom is held most loosely.", "At 300 K its phonons are strongly damped. Heat then also shifts their frequencies, which is left out, and can change the value by a third or more.", "A separate calculation of its harmonic spectrum, by frozen waves, found no imaginary mode at its own wavevectors."]}, "run_times": {"this_property": ["Drawing of randomly displaced supercells: 2 s on 4 vCPUs (AMD EPYC).", "r²SCAN+rVV10 single point, 114 runs: from 6 s (24 atoms, 15 k-points) to 17 s (30 atoms, 32 k-points) on 16 vCPUs, summing to 17 min.", "r²SCAN+rVV10 single point, 134 runs: from 10 s (18 atoms, 12 k-points) to 29 s (30 atoms, 2×2×2 k-mesh) on 4 vCPUs (AMD EPYC), summing to 39 min.", "r²SCAN DFPT permittivity and Born charges with their ground state (6 atoms, 160 k-points, further k-points of its own for the field's response): 31 s on 16 vCPUs (AMD EPYC).", "phono3py and FourPhonon, phonon Boltzmann transport with three-phonon scattering and randomly sampled four-phonon processes, after a fit of force constants to given forces (6 atoms, 2,090 three-phonon q-points): 5.5 min on 16 vCPUs (AMD EPYC).", "Together these used 8.8 vCPU-hours."]}}